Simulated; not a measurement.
{"formula": "Ba2Cu2ZrS5", "space_group": "C2/m", "property": "dielectric response", "method": {"name": "r²SCAN perturbation theory, at 0 K", "program": "dft"}, "notes": ["In our tests on crystals that have gaps under 1.5 eV and no Pb or Bi, the electronic permittivity was up to 40% off.", "Our six compounds of Cu had electronic permittivities 15 to 38% too high.", "The indices and the reflectance, at normal incidence, hold well below the gap and above the vibrations, and the polarisability is by Clausius and Mossotti's relation. A single permittivity is a mean over directions, and the single index and the reflectance follow from the mean electronic permittivity. The principal indices are listed lowest first, and the birefringence is their spread.", "Tensors have x along a and y in the plane of a and b, and a Born tensor is that of the atom at its site's listed position, with a row for each direction of the field. An element's sites are numbered in the structure's order.", "The listed frequencies are harmonic, at Γ and transverse, with each degenerate set given once. Stability away from Γ wasn't calculated.", "The remaining notes are on the crystal's structure and ground state.", "r²SCAN puts Cu's and Ag's filled d levels too high, so such a compound's gap is typically 0.6 to 1.1 eV too narrow, and can close."], "caution": "Some of these results are doubtful; see the notes after them.", "values": {"static_permittivity": 28.2, "electronic_permittivity": 7.74, "ionic_permittivity": 20.5, "refractive_index": 2.78, "principal_refractive_indices": [2.512, 2.891, 2.925], "birefringence": 0.412, "reflectance_below_the_gap": 0.222, "electronic_polarisability_Å3_per_formula_unit": 36.9, "static_permittivity_tensor": [[14.4, 0, -0.5], [0, 50.3, 0], [-0.5, 0, 20.0]], "electronic_permittivity_tensor": [[6.58, 0, -0.73], [0, 8.36, 0], [-0.73, 0, 8.29]], "born_charges_e": [{"site": "Ba", "mean": 2.97, "tensor": [[3.52, 0, 0.46], [0, 2.56, 0], [0.63, 0, 2.83]]}, {"site": "Cu", "mean": 0.36, "tensor": [[0.47, 0, -0.18], [0, 0.21, 0], [-0.54, 0, 0.39]]}, {"site": "Zr", "mean": 5.22, "tensor": [[2.51, 0, -0.22], [0, 7.3, 0], [0.04, 0, 5.84]]}, {"site": "S1", "mean": -2.43, "tensor": [[-2.36, 0, -0.26], [0, -2.06, 0], [0.17, 0, -2.87]]}, {"site": "S2", "mean": -2.24, "tensor": [[-1.81, 0, -0.24], [0, -1.83, 0], [-0.5, 0, -3.08]]}, {"site": "S3", "mean": -2.48, "tensor": [[-2.25, 0, 0.2], [0, -3.57, 0], [0.31, 0, -1.62]]}], "infrared_active_frequencies_cm-1": [50, 70, 73, 99, 114, 123, 127, 191, 206, 219, 244, 264, 274, 287, 332], "permittivity_that_each_adds": [7.4, 1.66, 0.09, 1.63, 0.21, 5.88, 0.01, 0.5, 0.23, 1.69, 1.0, 0.07, 0.1, 0.0, 0.02], "other_optical_frequencies_cm-1": [65, 70, 91, 103, 109, 150, 204, 218, 256, 267, 271, 317], "highest_polar_longitudinal_frequency_cm-1": 334}, "structure": {"cell": {"a": 13.687, "b": 3.954, "c": 9.175, "beta": 116}, "sites": [["Ba", "4i", 0.1784, 0, 0.701], ["Cu", "4i", 0.4496, 0, 0.7099], ["Zr", "2a", 0, 0, 0], ["S", "2d", 0, 0.5, 0.5], ["S", "4i", 0.1423, 0, 0.2995], ["S", "4i", 0.3906, 0, 0.0547]], "relaxed_in": "r²SCAN", "starting_structure": "a calculated one, made by putting other elements into a structure from the Materials Project or the Crystallography Open Database and relaxing it with the learned potential PET-OMat"}, "ground_state": {"method": "r²SCAN", "program": "dft", "energy_above_hull_meV_per_atom": 0, "magnetic_order": "none"}, "notes_on_the_results": {"notes": ["The k-mesh may be coarse for the vibrations. It wasn't refined further, since a small error in their forces would change the static permittivity by under 4%.", "The least direct gap is only 0.51 eV in r²SCAN, whose gaps are usually too narrow, so the electronic permittivity and the figures that grow with it may be too large. In our tests r²SCAN's ε∞ was 7% above measurement in GaAs, but 29% in Cu₂O, whose band edge has d states.", "Of the 20.5 that the ions add to the mean permittivity, 7.40 comes from the vibration at 50 cm⁻¹ (kinetic energy 73% Zr and 19% Cu), 5.88 from that at 123 cm⁻¹ (86% S) and 1.69 from that at 219 cm⁻¹ (54% S and 43% Zr). The polar vibrations' mean frequency, weighted by what each adds and taken over inverse squares, is 72 cm⁻¹.", "The lowest optical vibration's kinetic energy is 73% Zr and 19% Cu, and the highest one's 91% S.", "The structure's symmetry forbids piezoelectricity."], "on_the_method": {"known_error": "In our tests against measurements, in r²SCAN, electronic permittivities over 5, in transition metals' compounds, were typically 16% too high (12 crystals), and static ones from 20 to 40 were 16% off (20, mostly measured at room temperature)."}}, "run_times": {"this_property": ["r²SCAN DFPT Γ-point phonons, permittivity and Born charges with their ground state (10 atoms, 200 k-points, further k-points of its own for the field's response): 2.1 min on 16 vCPUs (AMD EPYC)."]}}